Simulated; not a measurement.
{"formula": "La2TiNbN5", "space_group": "Cmc2_1", "property": "band gap under pressure", "method": {"name": "r²SCAN, from cells of slightly less and more volume with the shape and atoms relaxed, at 0 K", "program": "dft", "known_error": "In our tests of r²SCAN on nine mostly stiff crystals without moments, the gap's dE/d ln V was on average 1.0 eV from the measured one and its dE/dP 7 meV per GPa, though a soft crystal's error per GPa can be many times that."}, "caution": "Some of these results are doubtful; see the notes after them.", "structure": {"cell": {"a": 3.361, "b": 13.988, "c": 10.683}, "sites": [["La", "4a", 0, 0.1056, 0], ["La", "4a", 0, 0.1355, 0.3824], ["Ti", "4a", 0, 0.453, 0.2303], ["Nb", "4a", 0, 0.2195, 0.6668], ["N", "4a", 0, 0.0508, 0.6432], ["N", "4a", 0, 0.2804, 0.0354], ["N", "4a", 0, 0.3157, 0.2888], ["N", "4a", 0, 0.3547, 0.6842], ["N", "4a", 0, 0.4967, 0.8929]], "relaxed_in": "r²SCAN", "starting_structure": "a calculated one from the Alexandria database"}, "values": {"gap_slope_with_pressure_meV_per_GPa": null, "gap_slope_with_log_volume_eV": null, "least_direct_gap_slope_with_log_volume_eV": null, "hydrostatic_bulk_modulus_GPa": 98.5}, "ground_state": {"method": "r²SCAN", "program": "dft", "energy_above_hull_meV_per_atom": 43, "band_gap_eV": 0.57, "magnetic_order": "none"}, "notes_on_the_results": {"notes": ["With 2% less and more volume (steps of 0.02 in ln V), and the shape and atoms relaxed, the pressure changes by +1.68 and −2.26 GPa, which is a bulk modulus of 98.5 GPa. Each 1% of volume changes a by 0.09%, b by 0.82% and c by 0.09%.", "The r²SCAN gap changes by −91 meV when squeezed and by +114 meV when stretched. Those make no single slope. The squeezed side alone gives a dE/d ln V of 4.53 eV and the stretched side 5.72, and neither counts as a result.", "The least direct gap changes by −115 meV when squeezed and by +77 meV when stretched. Those make no single slope. The squeezed side alone gives a dE/d ln V of 5.76 eV and the stretched side 3.85, and neither counts as a result.", "A small strain leads to a lower energy, so the structure may be unstable, and these results are for it with its symmetry kept.", "The remaining notes are on the crystal's structure and ground state.", "At its size, the gap in r²SCAN is typically 20 to 40% too narrow, by our tests, and can be under half the real one."]}, "run_times": {"this_property": ["r²SCAN relaxation in a fixed cell, 8 runs (18 atoms, 180 k-points): from 29 s (6 steps) to 61 s (8 steps) on 16 vCPUs (AMD EPYC), summing to 5.9 min.", "r²SCAN single point with band energies, 3 runs (18 atoms, 120 k-points): from 10 s (bands at 29 k-points) to 13 s (bands at 30 k-points) on 16 vCPUs (AMD EPYC), summing to 35 s.", "Together these used 1.7 vCPU-hours."]}}